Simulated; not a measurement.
{"formula": "Cu2MgSiSe2S2", "space_group": "C2", "property": "infrared spectrum", "method": {"name": "r²SCAN, from the harmonic vibrations at Γ and the Born charges", "program": "dft", "known_error": "In our tests of r²SCAN on 200 measured infrared and Raman lines of 41 crystals, half of the frequencies were within 1.6% and nine in ten within 7%, soft ones worst, but no intensity was compared with a measurement."}, "notes": ["By symmetry, the optical modes are 10A + 11B, seen in both Raman and infrared spectra.", "Only a few kinds of bond are examined in naming a mode's motion, so it may also stretch others.", "The lines are at their harmonic, transverse frequencies. Stability away from Γ wasn't calculated. Intensities are areas, averaged over directions and for a mole of the formula as it's written. A relative one has the largest as 100. Brackets give the direction of the field that is absorbed. Only the main shares of the kinetic energy are given.", "The remaining notes are on the crystal's structure and ground state.", "r²SCAN puts Cu's and Ag's filled d levels too high, so such a compound's gap is typically 0.6 to 1.1 eV too narrow, and can close."], "structure": {"cell": {"a": 11.84, "b": 5.529, "c": 5.541, "beta": 117.09}, "sites": [["Cu", "4c", 0.2504, 0, 0.2787], ["Mg", "2a", 0, 0.5118, 0], ["Si", "2b", 0, 0.9853, 0.5], ["Se", "4c", 0.1303, 0.2221, 0.8578], ["S", "4c", 0.1239, 0.7693, 0.3985]], "relaxed_in": "r²SCAN", "starting_structure": "a calculated one from the Open Quantum Materials Database"}, "values": {"infrared_active_lines": 21, "strongest_line_cm-1": 484, "its_intensity_km_per_mol": 596, "total_intensity_km_per_mol": 2266, "highest_polar_longitudinal_frequency_cm-1": 514, "lines": [{"frequency_cm-1": 73, "symmetry": "A (∥ b)", "relative_intensity": 0, "raman_active": true, "kinetic_energy": "Cu 43%, Se 36%"}, {"frequency_cm-1": 75, "symmetry": "B (⊥ b)", "relative_intensity": 0, "raman_active": true, "kinetic_energy": "Se 35%, Cu 35%"}, {"frequency_cm-1": 79, "symmetry": "A (∥ b)", "relative_intensity": 0, "raman_active": true, "kinetic_energy": "Cu 77%"}, {"frequency_cm-1": 108, "symmetry": "A (∥ b)", "relative_intensity": 0, "raman_active": true, "kinetic_energy": "Cu 75%"}, {"frequency_cm-1": 108, "symmetry": "B (⊥ b)", "relative_intensity": 0, "raman_active": true, "kinetic_energy": "Cu 76%"}, {"frequency_cm-1": 136, "symmetry": "B (⊥ b)", "relative_intensity": 0, "raman_active": true, "kinetic_energy": "Cu 40%, Mg 26%, Se 19%"}, {"frequency_cm-1": 151, "symmetry": "B (⊥ b)", "relative_intensity": 6, "raman_active": true, "kinetic_energy": "Se 31%, Cu 26%, Mg 20%"}, {"frequency_cm-1": 177, "symmetry": "A (∥ b)", "relative_intensity": 2, "raman_active": true, "kinetic_energy": "Se 60%, Cu 35%"}, {"frequency_cm-1": 181, "symmetry": "B (⊥ b)", "relative_intensity": 5, "raman_active": true, "kinetic_energy": "Se 66%, Cu 29%"}, {"frequency_cm-1": 193, "symmetry": "A (∥ b)", "relative_intensity": 5, "raman_active": true, "kinetic_energy": "Se 75%, Cu 21%"}, {"frequency_cm-1": 220, "symmetry": "B (⊥ b)", "relative_intensity": 0, "raman_active": true, "kinetic_energy": "S 44%, Cu 22%", "motion": "stretches Cu–S"}, {"frequency_cm-1": 235, "symmetry": "A (∥ b)", "relative_intensity": 10, "raman_active": true, "kinetic_energy": "Se 36%, S 32%, Mg 30%"}, {"frequency_cm-1": 271, "symmetry": "B (⊥ b)", "relative_intensity": 40, "raman_active": true, "kinetic_energy": "Mg 43%, S 36%, Se 16%"}, {"frequency_cm-1": 275, "symmetry": "B (⊥ b)", "relative_intensity": 4, "raman_active": true, "kinetic_energy": "S 52%, Mg 29%", "motion": "stretches Cu–S"}, {"frequency_cm-1": 287, "symmetry": "A (∥ b)", "relative_intensity": 2, "raman_active": true, "kinetic_energy": "S 67%, Se 17%", "motion": "stretches Cu–S"}, {"frequency_cm-1": 305, "symmetry": "A (∥ b)", "relative_intensity": 18, "raman_active": true, "kinetic_energy": "S 71%", "motion": "stretches Cu–S"}, {"frequency_cm-1": 314, "symmetry": "A (∥ b)", "relative_intensity": 25, "raman_active": true, "kinetic_energy": "S 49%, Mg 44%"}, {"frequency_cm-1": 340, "symmetry": "B (⊥ b)", "relative_intensity": 23, "raman_active": true, "kinetic_energy": "S 47%, Mg 45%"}, {"frequency_cm-1": 410, "symmetry": "B (⊥ b)", "relative_intensity": 77, "raman_active": true, "kinetic_energy": "Si 80%"}, {"frequency_cm-1": 449, "symmetry": "A (∥ b)", "relative_intensity": 60, "raman_active": true, "kinetic_energy": "Si 58%, S 39%", "motion": "stretches Si–S"}, {"frequency_cm-1": 484, "symmetry": "B (⊥ b)", "relative_intensity": 100, "raman_active": true, "kinetic_energy": "Si 62%, S 38%", "motion": "stretches Si–S"}]}, "ground_state": {"method": "r²SCAN", "program": "dft", "energy_above_hull_meV_per_atom": 22, "magnetic_order": "none"}, "notes_on_the_results": {"notes": ["The Born charges, as means over directions and each element's atoms, are 0.72 for Cu, 2.18 for Mg, 2.84 for Si, −1.53 for Se and −1.70 for S. A line's dipole needn't follow from the mean Born charges, since their principal values run from −2.17 to −1.06 for Se and from −2.47 to −1.10 for S."]}, "run_times": {"this_property": ["r²SCAN DFPT Γ-point phonons, permittivity and Born charges with their ground state (8 atoms, 96 k-points, further k-points of its own for the field's response): 3.7 min on 4 vCPUs (Intel Xeon Platinum 8175M)."]}}